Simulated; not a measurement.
{"formula": "Li2YScS4", "space_group": "P2/m", "property": "refractive index and optical absorption", "method": {"name": "r²SCAN by independent particles, moved to HSE06's gap, without excitons, local fields, phonons or spin–orbit coupling", "program": "dft", "known_error": "In our tests on 54 crystals with direct gaps over 1.2 eV, it missed the refractive index measured below the gap by 3% on average, while Abbe numbers were about a quarter too high, and absorption near the edge was often only half the measured."}, "notes": ["The onsets share the error of HSE06's gap. In our tests on 150 semiconductors to which it gave 1 to 4 eV, HSE06 missed the measured gap by 0.3 eV on average, and was up to about 1 eV too narrow in ionic ones.", "The remaining notes are on the crystal's structure and ground state.", "The gap in r²SCAN is typically 20 to 30% too narrow, by our tests."], "structure": {"cell": {"a": 6.509, "b": 3.802, "c": 6.589, "beta": 109.71}, "sites": [["Li", "1a", 0, 0, 0], ["Li", "1f", 0, 0.5, 0.5], ["Y", "1e", 0.5, 0.5, 0], ["Sc", "1g", 0.5, 0, 0.5], ["S", "2m", 0.2524, 0, 0.7389], ["S", "2n", 0.2584, 0.5, 0.2638]], "relaxed_in": "r²SCAN", "starting_structure": "a calculated one from the Alexandria database"}, "values": {"refractive_index_at_long_wavelengths": 2.38, "electronic_permittivity": 5.68, "refractive_index_at_589_nm": 2.52, "refractive_index_at_589_nm_by_polarisation": {"perpendicular to the bc plane": 2.42, "along c": 2.57, "along b": 2.57}, "birefringence_at_long_wavelengths": 0.114, "birefringence_at_589_nm": 0.149, "abbe_number": null, "onset_of_direct_absorption_at_1_per_μm_eV": 3.71, "onset_above_band_gap_eV": 1.04, "onset_of_direct_absorption_at_10_per_μm_eV": 3.82, "direct_absorption_at_589_nm_per_μm": 0, "efficiency_of_an_ideal_solar_cell_0.5_μm_thick_by_direct_absorption_percent": 1.5}, "ground_state": {"method": "r²SCAN", "program": "dft", "energy_above_hull_meV_per_atom": 13, "magnetic_order": "none"}, "notes_on_the_results": {"notes": ["Every transition is moved up by 0.62 eV, which makes the least direct gap 2.72 eV, as in HSE06. The band gap in HSE06 is 2.67 eV, and without phonons nothing is absorbed between the two.", "The transition across r²SCAN's least direct gap, at Γ, is forbidden or nearly so: its Kane energy 2|p|²/m is under 0.01 eV. The first transition at that point whose mean Kane energy is 1 eV or more lies 1.04 eV higher.", "Direct absorption that is under 1 per μm, but can still matter in a thick piece, begins at the least direct gap of 2.72 eV.", "Some polarisation reaches 1 per μm at 3.34 eV, and at 3.77 eV all of them do, a spread of 0.42 eV. The first polarisation lies along b and the last at 31° from a, 90° apart.", "Up to 10 eV, the mean ε₂, smoothed by 0.1 eV, has peaks of 11 at 4.1 eV and 7.0 at 5.9 eV.", "The mean index rises by 0.1208 from 656 to 486 nm, for an Abbe number of 12.6, which doesn't count, since the crystal absorbs at or near those wavelengths.", "Sunlight (AM1.5G) offers 4.3 mA/cm² above the band gap of 2.67 eV, of which a film 500 nm thick on a mirror, with no reflection at its front, absorbs 0.7. With only the radiative loss of a perfect absorber with that gap, a film's efficiency would be 1.5%."]}, "run_times": {"this_property": ["HSE06 single point with band energies (8 atoms, 54 k-points, bands at 5 k-points): 19 s on 16 vCPUs (Intel Xeon).", "r²SCAN single point with independent-particle optics (8 atoms, 120 k-points, 67 bands, k·p interpolation between the k-points): 50 s on 4 vCPUs (Intel Xeon).", "r²SCAN single point with independent-particle optics (8 atoms, 120 k-points, 1 k-point for the optics, 24 empty bands): 16 s on 4 vCPUs (Intel Xeon).", "Together these used 9.5 vCPU-minutes."]}}